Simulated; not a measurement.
{"series": "Si in place of the Ga on the dangling bonds in a stack of Al₂O₃ on Ga-terminated GaAs(001)", "what_changes": "the site", "about": "These values are gathered from the members' own records, and the series may have further members that aren't given here. A pair of members is compared in the methods that have both. The methods disagree on it if two put it in opposite orders, each by more than any stated margin, and it's otherwise too close to tell if one is within that margin. Signs are counted likewise. A percentage is null where the mean size is within the margin. Agreement between methods doesn't show that they're right.", "quantities": [{"quantity": "the energy that passivation takes up, in eV, with atoms exchanged with their elements and the Fermi level at mid-gap in GaAs", "methods_and_checks": ["Plane-wave PAW DFT, with waves that fade out about a cutoff of 510 eV and end at 561, the one k-point (¼, ¼, ¼) and 0.01 eV of Gaussian smearing. The meta-GGA r²SCAN and the screened hybrid HSE06 each relaxed all the atoms, at a fixed lattice. The learned potential PET-MAD proposed the forms. Each defect is in its lowest held charge, and a group such as OH is whole unless a note says otherwise. A layer's band edges are calculated apart, in the same functional on a k-mesh, and lined up by the potential at its inner atoms. They are the bulk material's, and lack a thin layer's confinement, though a monolayer's are those of the lone sheet. A crystal's have r²SCAN's shift from spin–orbit coupling, which nothing else has, and a glass's lie in the tails of its bands. Against 10 measured activation energies of H₂'s reaction with dangling bonds and of the H's loss, with zero-point terms, HSE06 was 0.35 eV off on average (16% of their size). That missed our marks, but beat predicting no change between like cases. The others' mean misses were: HISS 0.36 eV (17%), r²SCAN 0.39 eV (18%). At the Si and Ge of a channel, its barriers counted from H₂ in the gas were on average 0.33 eV too low (21%), and its energies to free an H atom 0.48 eV too high (18%). Some of the measured barriers count from H₂ dissolved in the oxide, which could move that first error by 0.1 eV (6%) either way. Those are all in Si, SiGe, SiC or SiO₂, and no other material's, passivant's or step's energy was checked. r²SCAN's anharmonic X–H stretches were on average 2.6% from 12 measured ones, some of them on free surfaces. That failed our check, as it did no better between like cases than predicting no change. Against 10 measured levels of dangling bonds at Si and SiC under SiO₂, HSE06 was 0.58 eV off on average (28% of the gap). That failed our check, as it did no better between like cases than predicting no change. On Si its +1/0 levels were on average 0.31 eV too low (28%), and its 0/−1 levels 0.13 eV too high (12%). On SiC those of a C adatom over a second-layer C, which may not be the measured centre, were 2.01 eV too high (62%). Against 46 measured levels of main-group defects in bulk crystals, placed in the middle of such stacks' channels, HSE06 gave a value for 43, and was 0.13 eV off on average (7% of the gap). That missed our marks, but beat predicting no change between like cases. Against 24 measured levels of transition metals placed likewise, HSE06 was 0.18 eV off on average (13% of the gap). That passed our check. Against 9 measured levels in insulators, which are less surely assigned, HSE06 gave a value for 7, and was 0.54 eV off on average (8% of the insulator's calculated gap), mostly too low. That missed our marks, but beat predicting no change between like cases. Against 36 measured valence offsets at insulators, HSE06 was 0.73 eV off on average (36% of their size), mostly too low. That missed our marks, but beat predicting no change between like cases. HSE06's isotropic hyperfine couplings were a median of 22% from 9 measured ones. That missed our marks, but beat predicting no change between like cases. For Al₂O₃ on Ga-terminated GaAs(001), the HSE06 barrier for holes from GaAs into amorphous Al₂O₃, as a mean over its interfaces, is 0.04 eV (1%) under the median of 3 laboratories' measurements, which span 0.7 eV. For Al₂O₃ on Ga-terminated GaAs(001), the HSE06 barrier for electrons from the valence edge of GaAs into amorphous Al₂O₃, as a mean over its interfaces, is 0.83 eV (24%) under the median of 2 laboratories' measurements. "], "members": [{"member": "a dangling bond on Ga, backed by two As and one O, at H115, 0.7 Å into the GaAs from interface 1, the upper cation-terminated (001) face of GaAs under Al₂O₃", "note": "At mid-gap HSE06 has the charge +1 when bare, and 0 with the passivant. Bare: In charge +1 the atoms ended in different forms in HSE06 and r²SCAN, so part of their difference is one of structure. With the passivant: In charge +2 the atoms ended in different forms in HSE06 and r²SCAN, so part of their difference is one of structure.", "HSE06": 0.73, "HISS": 0.92, "r²SCAN": 0.62}, {"member": "a dangling bond on Ga, backed by two As and one O, at H121, 0.5 Å into the GaAs from interface 2, the lower cation-terminated (001) face of GaAs under Al₂O₃", "note": "At mid-gap HSE06 has the charge +1 when bare, and 0 with the passivant. With the passivant: In HSE06's charge −2 every held start rebonded, so that the defect left the site at which it was made, or spread into the glass. A level to a charge that stayed includes that rearrangement, which needn't be undone when the carrier returns. With the passivant: In HSE06's charge −1 the stack has rebonded well beyond the defect, and an atom over 5 Å away has moved by over 1 Å. Its energy and levels include that rearrangement.", "HSE06": 0.28, "HISS": 0.36, "r²SCAN": 0.21}], "agreement": {"margin": 0.05, "all methods": {"on_each_member's_sign": {"agree": 2, "disagree": 0}, "on_each_pair's_order": {"agree": 1, "disagree": 0}}, "HISS against HSE06": {"on_each_member's_sign": {"agree": 2, "disagree": 0}, "on_each_pair's_order": {"agree": 1, "disagree": 0}, "mean_difference": 0.135, "mean_absolute_difference_as_percent_of_the_mean_size": 26.7, "mean_absolute_difference_in_changes_between_members_as_percent_of_their_mean_size": 24.4}, "r²SCAN against HSE06": {"on_each_member's_sign": {"agree": 2, "disagree": 0}, "on_each_pair's_order": {"agree": 1, "disagree": 0}, "mean_difference": -0.09, "mean_absolute_difference_as_percent_of_the_mean_size": 17.8, "mean_absolute_difference_in_changes_between_members_as_percent_of_their_mean_size": 8.9}}}, {"quantity": "the level +2/+1 with the passivant, in eV over the valence edge of GaAs", "methods_and_checks": ["Plane-wave PAW DFT, with waves that fade out about a cutoff of 510 eV and end at 561, the one k-point (¼, ¼, ¼) and 0.01 eV of Gaussian smearing. The meta-GGA r²SCAN and the screened hybrid HSE06 each relaxed all the atoms, at a fixed lattice. The learned potential PET-MAD proposed the forms. Each defect is in its lowest held charge, and a group such as OH is whole unless a note says otherwise. A layer's band edges are calculated apart, in the same functional on a k-mesh, and lined up by the potential at its inner atoms. They are the bulk material's, and lack a thin layer's confinement, though a monolayer's are those of the lone sheet. A crystal's have r²SCAN's shift from spin–orbit coupling, which nothing else has, and a glass's lie in the tails of its bands. Against 10 measured activation energies of H₂'s reaction with dangling bonds and of the H's loss, with zero-point terms, HSE06 was 0.35 eV off on average (16% of their size). That missed our marks, but beat predicting no change between like cases. The others' mean misses were: HISS 0.36 eV (17%), r²SCAN 0.39 eV (18%). At the Si and Ge of a channel, its barriers counted from H₂ in the gas were on average 0.33 eV too low (21%), and its energies to free an H atom 0.48 eV too high (18%). Some of the measured barriers count from H₂ dissolved in the oxide, which could move that first error by 0.1 eV (6%) either way. Those are all in Si, SiGe, SiC or SiO₂, and no other material's, passivant's or step's energy was checked. r²SCAN's anharmonic X–H stretches were on average 2.6% from 12 measured ones, some of them on free surfaces. That failed our check, as it did no better between like cases than predicting no change. Against 10 measured levels of dangling bonds at Si and SiC under SiO₂, HSE06 was 0.58 eV off on average (28% of the gap). That failed our check, as it did no better between like cases than predicting no change. On Si its +1/0 levels were on average 0.31 eV too low (28%), and its 0/−1 levels 0.13 eV too high (12%). On SiC those of a C adatom over a second-layer C, which may not be the measured centre, were 2.01 eV too high (62%). Against 46 measured levels of main-group defects in bulk crystals, placed in the middle of such stacks' channels, HSE06 gave a value for 43, and was 0.13 eV off on average (7% of the gap). That missed our marks, but beat predicting no change between like cases. Against 24 measured levels of transition metals placed likewise, HSE06 was 0.18 eV off on average (13% of the gap). That passed our check. Against 9 measured levels in insulators, which are less surely assigned, HSE06 gave a value for 7, and was 0.54 eV off on average (8% of the insulator's calculated gap), mostly too low. That missed our marks, but beat predicting no change between like cases. Against 36 measured valence offsets at insulators, HSE06 was 0.73 eV off on average (36% of their size), mostly too low. That missed our marks, but beat predicting no change between like cases. HSE06's isotropic hyperfine couplings were a median of 22% from 9 measured ones. That missed our marks, but beat predicting no change between like cases. For Al₂O₃ on Ga-terminated GaAs(001), the HSE06 barrier for holes from GaAs into amorphous Al₂O₃, as a mean over its interfaces, is 0.04 eV (1%) under the median of 3 laboratories' measurements, which span 0.7 eV. For Al₂O₃ on Ga-terminated GaAs(001), the HSE06 barrier for electrons from the valence edge of GaAs into amorphous Al₂O₃, as a mean over its interfaces, is 0.83 eV (24%) under the median of 2 laboratories' measurements. "], "members": [{"member": "a dangling bond on Ga, backed by two As and one O, at H115, 0.7 Å into the GaAs from interface 1, the upper cation-terminated (001) face of GaAs under Al₂O₃", "note": "Bare: In charge +1 the atoms ended in different forms in HSE06 and r²SCAN, so part of their difference is one of structure. With the passivant: In charge +2 the atoms ended in different forms in HSE06 and r²SCAN, so part of their difference is one of structure.", "HSE06": 0.24, "HISS": 0.43, "TASK": 0.11, "r²SCAN": -0.12}, {"member": "a dangling bond on Ga, backed by two As and one O, at H121, 0.5 Å into the GaAs from interface 2, the lower cation-terminated (001) face of GaAs under Al₂O₃", "note": "With the passivant: In HSE06's charge −2 every held start rebonded, so that the defect left the site at which it was made, or spread into the glass. A level to a charge that stayed includes that rearrangement, which needn't be undone when the carrier returns. With the passivant: In HSE06's charge −1 the stack has rebonded well beyond the defect, and an atom over 5 Å away has moved by over 1 Å. Its energy and levels include that rearrangement.", "HSE06": -0.2, "HISS": -0.15, "TASK": -0.33, "r²SCAN": -0.42}], "agreement": {"margin": 0.05, "HISS against HSE06": {"on_each_member's_sign": {"agree": 2, "disagree": 0}, "on_each_pair's_order": {"agree": 1, "disagree": 0}, "mean_difference": 0.12, "mean_absolute_difference_as_percent_of_the_mean_size": 54.5, "mean_absolute_difference_in_changes_between_members_as_percent_of_their_mean_size": 31.8}, "TASK against HSE06": {"on_each_member's_sign": {"agree": 2, "disagree": 0}, "on_each_pair's_order": {"agree": 1, "disagree": 0}, "mean_difference": -0.13, "mean_absolute_difference_as_percent_of_the_mean_size": 59.1, "mean_absolute_difference_in_changes_between_members_as_percent_of_their_mean_size": 0.0}, "r²SCAN against HSE06": {"on_each_member's_sign": {"agree": 1, "disagree": 1}, "on_each_pair's_order": {"agree": 1, "disagree": 0}, "mean_difference": -0.29, "mean_absolute_difference_as_percent_of_the_mean_size": 131.8, "mean_absolute_difference_in_changes_between_members_as_percent_of_their_mean_size": 31.8}}}, {"quantity": "the level +1/0 with the passivant, in eV over the valence edge of GaAs", "methods_and_checks": ["Plane-wave PAW DFT, with waves that fade out about a cutoff of 510 eV and end at 561, the one k-point (¼, ¼, ¼) and 0.01 eV of Gaussian smearing. The meta-GGA r²SCAN and the screened hybrid HSE06 each relaxed all the atoms, at a fixed lattice. The learned potential PET-MAD proposed the forms. Each defect is in its lowest held charge, and a group such as OH is whole unless a note says otherwise. A layer's band edges are calculated apart, in the same functional on a k-mesh, and lined up by the potential at its inner atoms. They are the bulk material's, and lack a thin layer's confinement, though a monolayer's are those of the lone sheet. A crystal's have r²SCAN's shift from spin–orbit coupling, which nothing else has, and a glass's lie in the tails of its bands. Against 10 measured activation energies of H₂'s reaction with dangling bonds and of the H's loss, with zero-point terms, HSE06 was 0.35 eV off on average (16% of their size). That missed our marks, but beat predicting no change between like cases. The others' mean misses were: HISS 0.36 eV (17%), r²SCAN 0.39 eV (18%). At the Si and Ge of a channel, its barriers counted from H₂ in the gas were on average 0.33 eV too low (21%), and its energies to free an H atom 0.48 eV too high (18%). Some of the measured barriers count from H₂ dissolved in the oxide, which could move that first error by 0.1 eV (6%) either way. Those are all in Si, SiGe, SiC or SiO₂, and no other material's, passivant's or step's energy was checked. r²SCAN's anharmonic X–H stretches were on average 2.6% from 12 measured ones, some of them on free surfaces. That failed our check, as it did no better between like cases than predicting no change. Against 10 measured levels of dangling bonds at Si and SiC under SiO₂, HSE06 was 0.58 eV off on average (28% of the gap). That failed our check, as it did no better between like cases than predicting no change. On Si its +1/0 levels were on average 0.31 eV too low (28%), and its 0/−1 levels 0.13 eV too high (12%). On SiC those of a C adatom over a second-layer C, which may not be the measured centre, were 2.01 eV too high (62%). Against 46 measured levels of main-group defects in bulk crystals, placed in the middle of such stacks' channels, HSE06 gave a value for 43, and was 0.13 eV off on average (7% of the gap). That missed our marks, but beat predicting no change between like cases. Against 24 measured levels of transition metals placed likewise, HSE06 was 0.18 eV off on average (13% of the gap). That passed our check. Against 9 measured levels in insulators, which are less surely assigned, HSE06 gave a value for 7, and was 0.54 eV off on average (8% of the insulator's calculated gap), mostly too low. That missed our marks, but beat predicting no change between like cases. Against 36 measured valence offsets at insulators, HSE06 was 0.73 eV off on average (36% of their size), mostly too low. That missed our marks, but beat predicting no change between like cases. HSE06's isotropic hyperfine couplings were a median of 22% from 9 measured ones. That missed our marks, but beat predicting no change between like cases. For Al₂O₃ on Ga-terminated GaAs(001), the HSE06 barrier for holes from GaAs into amorphous Al₂O₃, as a mean over its interfaces, is 0.04 eV (1%) under the median of 3 laboratories' measurements, which span 0.7 eV. For Al₂O₃ on Ga-terminated GaAs(001), the HSE06 barrier for electrons from the valence edge of GaAs into amorphous Al₂O₃, as a mean over its interfaces, is 0.83 eV (24%) under the median of 2 laboratories' measurements. "], "members": [{"member": "a dangling bond on Ga, backed by two As and one O, at H115, 0.7 Å into the GaAs from interface 1, the upper cation-terminated (001) face of GaAs under Al₂O₃", "note": "Bare: In charge +1 the atoms ended in different forms in HSE06 and r²SCAN, so part of their difference is one of structure. With the passivant: In charge +2 the atoms ended in different forms in HSE06 and r²SCAN, so part of their difference is one of structure.", "HSE06": 0.54, "HISS": 0.8, "TASK": 0.56, "r²SCAN": 0.36}, {"member": "a dangling bond on Ga, backed by two As and one O, at H121, 0.5 Å into the GaAs from interface 2, the lower cation-terminated (001) face of GaAs under Al₂O₃", "note": "With the passivant: In HSE06's charge −2 every held start rebonded, so that the defect left the site at which it was made, or spread into the glass. A level to a charge that stayed includes that rearrangement, which needn't be undone when the carrier returns. With the passivant: In HSE06's charge −1 the stack has rebonded well beyond the defect, and an atom over 5 Å away has moved by over 1 Å. Its energy and levels include that rearrangement.", "HSE06": 0.28, "HISS": 0.51, "TASK": 0.28, "r²SCAN": 0.11}], "agreement": {"margin": 0.05, "HISS against HSE06": {"on_each_member's_sign": {"agree": 2, "disagree": 0}, "on_each_pair's_order": {"agree": 1, "disagree": 0}, "mean_difference": 0.245, "mean_absolute_difference_as_percent_of_the_mean_size": 59.8, "mean_absolute_difference_in_changes_between_members_as_percent_of_their_mean_size": 11.5}, "TASK against HSE06": {"on_each_member's_sign": {"agree": 2, "disagree": 0}, "on_each_pair's_order": {"agree": 1, "disagree": 0}, "mean_difference": 0.01, "mean_absolute_difference_as_percent_of_the_mean_size": 2.4, "mean_absolute_difference_in_changes_between_members_as_percent_of_their_mean_size": 7.7}, "r²SCAN against HSE06": {"on_each_member's_sign": {"agree": 2, "disagree": 0}, "on_each_pair's_order": {"agree": 1, "disagree": 0}, "mean_difference": -0.175, "mean_absolute_difference_as_percent_of_the_mean_size": 42.7, "mean_absolute_difference_in_changes_between_members_as_percent_of_their_mean_size": 3.8}}}, {"quantity": "the level 0/−1 with the passivant, in eV over the valence edge of GaAs", "methods_and_checks": ["Plane-wave PAW DFT, with waves that fade out about a cutoff of 510 eV and end at 561, the one k-point (¼, ¼, ¼) and 0.01 eV of Gaussian smearing. The meta-GGA r²SCAN and the screened hybrid HSE06 each relaxed all the atoms, at a fixed lattice. The learned potential PET-MAD proposed the forms. Each defect is in its lowest held charge, and a group such as OH is whole unless a note says otherwise. A layer's band edges are calculated apart, in the same functional on a k-mesh, and lined up by the potential at its inner atoms. They are the bulk material's, and lack a thin layer's confinement, though a monolayer's are those of the lone sheet. A crystal's have r²SCAN's shift from spin–orbit coupling, which nothing else has, and a glass's lie in the tails of its bands. Against 10 measured activation energies of H₂'s reaction with dangling bonds and of the H's loss, with zero-point terms, HSE06 was 0.35 eV off on average (16% of their size). That missed our marks, but beat predicting no change between like cases. The others' mean misses were: HISS 0.36 eV (17%), r²SCAN 0.39 eV (18%). At the Si and Ge of a channel, its barriers counted from H₂ in the gas were on average 0.33 eV too low (21%), and its energies to free an H atom 0.48 eV too high (18%). Some of the measured barriers count from H₂ dissolved in the oxide, which could move that first error by 0.1 eV (6%) either way. Those are all in Si, SiGe, SiC or SiO₂, and no other material's, passivant's or step's energy was checked. r²SCAN's anharmonic X–H stretches were on average 2.6% from 12 measured ones, some of them on free surfaces. That failed our check, as it did no better between like cases than predicting no change. Against 10 measured levels of dangling bonds at Si and SiC under SiO₂, HSE06 was 0.58 eV off on average (28% of the gap). That failed our check, as it did no better between like cases than predicting no change. On Si its +1/0 levels were on average 0.31 eV too low (28%), and its 0/−1 levels 0.13 eV too high (12%). On SiC those of a C adatom over a second-layer C, which may not be the measured centre, were 2.01 eV too high (62%). Against 46 measured levels of main-group defects in bulk crystals, placed in the middle of such stacks' channels, HSE06 gave a value for 43, and was 0.13 eV off on average (7% of the gap). That missed our marks, but beat predicting no change between like cases. Against 24 measured levels of transition metals placed likewise, HSE06 was 0.18 eV off on average (13% of the gap). That passed our check. Against 9 measured levels in insulators, which are less surely assigned, HSE06 gave a value for 7, and was 0.54 eV off on average (8% of the insulator's calculated gap), mostly too low. That missed our marks, but beat predicting no change between like cases. Against 36 measured valence offsets at insulators, HSE06 was 0.73 eV off on average (36% of their size), mostly too low. That missed our marks, but beat predicting no change between like cases. HSE06's isotropic hyperfine couplings were a median of 22% from 9 measured ones. That missed our marks, but beat predicting no change between like cases. For Al₂O₃ on Ga-terminated GaAs(001), the HSE06 barrier for holes from GaAs into amorphous Al₂O₃, as a mean over its interfaces, is 0.04 eV (1%) under the median of 3 laboratories' measurements, which span 0.7 eV. For Al₂O₃ on Ga-terminated GaAs(001), the HSE06 barrier for electrons from the valence edge of GaAs into amorphous Al₂O₃, as a mean over its interfaces, is 0.83 eV (24%) under the median of 2 laboratories' measurements. "], "members": [{"member": "a dangling bond on Ga, backed by two As and one O, at H115, 0.7 Å into the GaAs from interface 1, the upper cation-terminated (001) face of GaAs under Al₂O₃", "note": "Bare: In charge +1 the atoms ended in different forms in HSE06 and r²SCAN, so part of their difference is one of structure. With the passivant: In charge +2 the atoms ended in different forms in HSE06 and r²SCAN, so part of their difference is one of structure.", "HSE06": 2.43, "HISS": 2.51, "TASK": 2.44, "r²SCAN": 2.12}, {"member": "a dangling bond on Ga, backed by two As and one O, at H121, 0.5 Å into the GaAs from interface 2, the lower cation-terminated (001) face of GaAs under Al₂O₃", "note": "In HSE06 these two charges are never the lowest together. With the passivant: In HSE06's charge −2 every held start rebonded, so that the defect left the site at which it was made, or spread into the glass. A level to a charge that stayed includes that rearrangement, which needn't be undone when the carrier returns. With the passivant: In HSE06's charge −1 the stack has rebonded well beyond the defect, and an atom over 5 Å away has moved by over 1 Å. Its energy and levels include that rearrangement."}]}]}